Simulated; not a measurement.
{"formula": "Cu2BeSnSe4", "space_group": "I-4", "property": "surface energy and band edges", "of": {"face": "(1 0 1)", "terminations": ["Se, with Be at 0.69 Å beneath it as cut", "Cu, with Se at 0.43 Å beneath it as cut"]}, "method": {"name": "r²SCAN on a slab", "program": "dft"}, "notes": ["The cut breaks 8.7 Cu–Se (2.41 to 2.42 Å) and 2.9 Be–Se (2.25 Å) bonds per nm², for the two new faces together.", "The slab's two sides differ, so its energy and stress are their means, and any pair of numbers is in the order of the terminations.", "The slab is bare and stoichiometric. A learned potential (PET-OMat) chose its cut.", "The values leave out spin–orbit coupling.", "The remaining notes are on the crystal's structure and ground state.", "r²SCAN puts Cu's and Ag's filled d levels too high, so such a compound's gap is typically 0.6 to 1.1 eV too narrow, and can close."], "caution": "Some of these results are doubtful; see the notes after them.", "structure": {"cell": {"a": 5.593, "c": 11.016}, "sites": [["Cu", "2a", 0, 0, 0], ["Cu", "2c", 0, 0.5, 0.25], ["Be", "2b", 0, 0, 0.5], ["Sn", "2d", 0, 0.5, 0.75], ["Se", "8g", 0.224, 0.2507, 0.3871]], "relaxed_in": "r²SCAN", "starting_structure": "a calculated one, made by putting other elements into a structure from the Materials Project or the Crystallography Open Database and relaxing it with the learned potential PET-OMat", "slab": {"atoms": 40, "thickness_A": 24.9, "surface_cell": {"a": 5.59, "b": 6.78, "gamma": 114.4}}}, "values": {"mean_surface_energy_J_per_m2": null, "ionisation_energy_eV": null, "electron_affinity_eV": null}, "ground_state": {"method": "r²SCAN", "program": "dft", "energy_above_hull_meV_per_atom": 18, "magnetic_order": "none"}, "notes_on_the_results": {"notes": ["As cut, the slab seems to have an electric field inside, from a polar cut or from charge that passes between its sides, and it wasn't relaxed. Another termination of this face needn't have one. Such a field tilts a slab's levels, and makes its energy depend on its thickness. So its figures are unreliable, and none is given as a value."], "on_the_method": {"known_error": "None applies, since it gives no value."}}, "run_times": {"this_property": ["The learned potential PET-OMat, first guess at the structure, which DFT may not use (8 atoms): 11 s on 4 vCPUs (AMD EPYC).", "The learned potential PET-OMat, screening and relaxations of candidate slabs, 5 runs (at most 128 atoms): from 60 s (1 face) to 7.1 min (14 faces) on 16 vCPUs (AMD EPYC), summing to 12 min.", "r²SCAN single point, 47 runs: from 21 s (32 atoms, 8 k-points, cell with vacuum) to 21 min (144 atoms, 20 k-points, cell with vacuum) on 16 vCPUs (AMD EPYC), summing to 2.8 h.", "r²SCAN single point, 6 runs: from 27 s (8 atoms, 225 k-points) to 49 s (24 atoms, 9 k-points, cell with vacuum) on 4 vCPUs (AMD EPYC), summing to 3.8 min.", "r²SCAN relaxation in a fixed cell, 18 runs (cell with vacuum): from 45 s (24 atoms, 16 k-points, 5 steps) to 20 min (144 atoms, 14 k-points, 8 steps) on 16 vCPUs (AMD EPYC), summing to 80 min.", "HSE06 single point with band energies (8 atoms, 5×5×5 k-mesh, bands at 1 k-point): 47 s on 16 vCPUs (AMD EPYC).", "r²SCAN single point with band energies, 2 runs (8 atoms, bands at 1 k-point): 12 s (5×5×5 k-mesh) and 13 s (128 k-points) on 4 vCPUs (AMD EPYC).", "r²SCAN single point with band energies (48 atoms, 60 k-points, bands at 22 k-points, cell with vacuum): 4.4 min on 16 vCPUs (AMD EPYC).", "HSE06 single point, 2 runs (cell with vacuum): 14 min (24 atoms, 9 k-points) and 29 min (32 atoms, 8 k-points) on 16 vCPUs (AMD EPYC).", "HSE06 single point, 3 runs (cell with vacuum): from 43 min (48 atoms, 6 k-points) to 1.9 h (64 atoms, 4 k-points) on 32 vCPUs (AMD EPYC), summing to 3.8 h.", "Together these used 204 vCPU-hours.", "These runs were for 9 cuts of its faces together."]}}